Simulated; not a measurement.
{"material": "Be₅Au on c-BN(001)", "family": "contacts to nitride semiconductors", "design": {"semiconductor": "c-BN", "face": "(001)", "contact": "Be5Au"}, "name": "Be₅Au on c-BN(001)", "semiconductor": "c-BN", "semiconductor_face": "(001)", "contact": "Be5Au", "contact_structure": "relaxed from COD 1510596", "contact_space_group": "F-43m", "spin": "none, so any magnetic order is left out", "terminating_element": null, "segregated_element": null, "method": "Periodic cells of alternating semiconductor and contact, each with two interfaces and its own orientation of the contact, which takes the strain. The learned potential PET-MAD chose each cell's endings and arrangement. Our DFT code then relaxed all but the semiconductor's middle in r²SCAN (PAW, 480 eV). A barrier joins r²SCAN's Fermi level to the bulk's HSE06 band edges through the electrostatic potential in that middle, with spin–orbit coupling in the valence edge. It and the interface energy are means of the cell's two interfaces. The interface energy is against the bulk semiconductor and the strained contact, whose strain energy is the learned potential's, at the chemical potentials given, which are in the middle of any range that is left free, and against the pure element for any added atoms. That with no reservoir has each cell at the potentials that favour it least, of those that the two crystals allow. A relaxation has settled once its forces are under 0.12 eV/Å and the next step promises under 0.03 eV, or once they are under 0.35 eV/Å and two steps have gained under 0.03 eV.", "check_against_measurements": {"summary": "This method failed its comparison with measurements on such contacts. Against published electron barriers of 13 contacts on GaN and AlN, it was 1.16 eV off (root mean square), though studies of n-type and p-type layers differ by more than that among themselves. Within one study, the difference between two contacts was 1.00 eV off, which is worse than the 0.42 eV of predicting none. AlGaN₂, BN, most compounds and interface energies are unchecked. That comparison came before the search was made to favour stoichiometric faces, and a rerun of most of its cases was still worse than predicting none. The calculated gaps of GaN and AlN are 3.15 and 5.61 eV, against a measured 3.43 (Liu et al., MRS Proceedings) and 6.02 (Physical Review B 82, 075208, 2010). So these values are this method's, and aren't known to be a real contact's.", "properties": {}}, "notes": ["every interface is clean and at 0 K; the search lets the outer 3 to 4 Å of each crystal mix, which for a reactive metal can take up most or all of the contact, as that may be only 11 Å thick", "the search is short and can miss the lowest arrangement, and the barriers have no image lowering or band bending", "the k-mesh is shifted to leave out the zone's centre, so states at a band's very edge aren't sampled; a negative barrier means that the Fermi level lies in the band, and its size is rough", "VASP supplied the band edges' small steps from the k-mesh to the true extrema, and the spin–orbit shift", "in choosing the cells, any more or less N than a stoichiometric face has was priced at whichever end of the semiconductor's range of chemical potentials favours it least"], "caution": "Some of these results are doubtful; see the notes after them.", "electron_barrier_eV": 2.07, "hole_barrier_eV": 3.72, "hse06_band_gap_eV": 5.78, "interface_energy_J_per_m2": 1.72, "interface_energy_with_no_reservoir_J_per_m2": 2.7, "values_are": "means over the cells", "cells_without_a_result": 0, "barrier_standard_error_eV": 0.34, "barrier_standard_error_is": "from these cells' scatter", "chemical_potentials_against_the_elements_eV": {"B": -1.32, "N": -1.32, "Be": -0.05, "Au": -0.27}, "cells": [{"contact_face": "(100)", "contact_strains_percent": [-6.3, -6.3], "area_angstrom2": 32.6, "formula": "Au8B45Be40N48", "electron_barrier_eV": 1.73, "hole_barrier_eV": 4.05, "interface_energy_J_per_m2": 1.76, "k_mesh": [6, 6, 1], "largest_force_eV_per_angstrom": 0.339, "relaxation_settled": true, "thickest_mixed_layer_angstrom": 0.0, "contact_atoms": 48, "contact_atoms_over_3.6_angstrom_from_the_semiconductors": 28, "structure_from_the_learned_potential": {"lattice_angstrom": [[2.555, 5.11, 0.0], [-5.11, 2.555, 0.0], [2.545, -1.291, 30.772]], "species": ["Be", "Be", "Be", "Be", "Be", "Be", "Au", "Au", "Be", "Be", "Be", "Be", "Be", "N", "N", "N", "N", "B", "B", "B", "B", "B", "N", "N", "N", "N", "N", "B", "B", "B", "B", "B", "N", "N", "N", "N", "N", "B", "B", "B", "B", "B", "N", "N", "N", "N", "N", "B", "B", "B", "B", "B", "N", "N", "N", "N", "N", "B", "B", "B", "B", "B", "N", "N", "N", "N", "N", "B", "B", "B", "B", "B", "N", "N", "N", "N", "N", "B", "B", "B", "B", "B", "N", "N", "N", "N", "N", "B", "B", "B", "B", "B", "N", "N", "N", "N", "N", "B", "B", "B", "B", "B", "N", "N", "N", "N", "Be", "Be", "Be", "Be", "Be", "Au", "Au", "Be", "Be", "Be", "Be", "Be", "Be", "Be", "Be", "Be", "Be", "Au", "Au", "Be", "Be", "Be", "Be", "Be", "Be", "Be", "Be", "Be", "Be", "Au", "Au", "Be", "Be", "Be", "Be"], "cartesian_positions_angstrom": [[-3.202, 3.202, -12.35], [0.668, 4.479, -12.34], [-1.596, 4.773, -11.369], [-0.931, 2.914, -11.364], [-0.317, 0.957, -11.329], [-2.23, 6.726, -11.33], [-2.551, 1.291, -10.909], [-3.82, 5.11, -10.817], [1.274, 4.532, -9.754], [-3.84, 3.141, -9.745], [-1.282, 3.834, -9.124], [-1.383, 6.334, -9.069], [-1.175, 1.335, -9.064], [-3.84, 2.628, -8.171], [1.277, 5.038, -8.174], [-1.325, 5.088, -8.106], [-1.231, 2.581, -8.103], [-0.004, -0.001, -7.324], [0.032, 5.097, -7.28], [-2.592, 2.576, -7.281], [-2.276, 5.108, -7.039], [-0.282, 2.558, -7.037], [-2.55, 1.282, -6.338], [-2.559, 6.378, -6.339], [0.0, 1.285, -6.341], [-2.576, 3.851, -6.316], [0.021, 3.816, -6.321], [1.291, 3.82, -5.405], [-1.303, 1.263, -5.401], [-3.848, 3.844, -5.406], [-1.248, 6.396, -5.406], [-1.276, 3.836, -5.362], [1.281, 5.101, -4.52], [-3.83, 2.558, -4.528], [-1.285, 2.55, -4.514], [-3.836, 5.108, -4.51], [-1.272, 5.115, -4.508], [0.007, 5.11, -3.598], [-2.56, 2.556, -3.599], [-2.56, 5.113, -3.597], [0.006, 0.0, -3.61], [-0.0, 2.553, -3.597], [0.0, 6.387, -2.71], [-2.555, 3.832, -2.71], [-2.555, 6.387, -2.71], [0.0, 1.278, -2.71], [0.0, 3.832, -2.71], [1.278, 3.832, -1.807], [-1.278, 1.278, -1.807], [-1.278, 3.832, -1.807], [-1.278, 6.387, -1.807], [-3.832, 3.832, -1.807], [1.278, 5.11, -0.903], [-1.278, 2.555, -0.903], [-1.278, 5.11, -0.903], [-3.832, 2.555, -0.903], [-3.832, 5.11, -0.903], [-2.555, 5.11, 0.0], [0.0, 0.0, 0.0], [0.0, 2.555, 0.0], [0.0, 5.11, 0.0], [-2.555, 2.555, 0.0], [-2.555, 6.387, 0.903], [0.0, 1.278, 0.903], [0.0, 3.832, 0.903], [0.0, 6.387, 0.903], [-2.555, 3.832, 0.903], [-1.278, 3.832, 1.807], [-1.278, 6.387, 1.807], [-3.832, 3.832, 1.807], [1.278, 3.832, 1.807], [-1.278, 1.278, 1.807], [-1.278, 5.11, 2.71], [-3.832, 2.555, 2.71], [-3.832, 5.11, 2.71], [1.278, 5.11, 2.71], [-1.278, 2.555, 2.71], [0.0, 2.546, 3.598], [0.002, 5.111, 3.594], [-2.557, 2.556, 3.595], [-2.553, 5.115, 3.596], [0.001, -0.004, 3.607], [-2.556, 3.841, 4.51], [0.004, 6.387, 4.503], [0.004, 3.824, 4.504], [-2.55, 6.384, 4.525], [-0.007, 1.272, 4.519], [-1.273, 3.831, 5.357], [-1.261, 6.401, 5.398], [1.284, 3.8, 5.403], [-3.844, 3.855, 5.398], [-1.286, 1.263, 5.402], [-1.264, 5.129, 6.306], [-1.294, 2.535, 6.316], [1.268, 5.11, 6.331], [1.285, 2.546, 6.335], [-3.825, 2.548, 6.337], [-2.553, 2.838, 7.033], [-0.006, 4.828, 7.024], [-0.011, 2.52, 7.274], [-2.533, 5.145, 7.278], [-5.113, 2.559, 7.319], [-2.528, 3.785, 8.102], [-0.023, 3.881, 8.095], [-0.068, 1.278, 8.168], [-2.485, 6.392, 8.167], [-3.773, 3.731, 9.062], [1.217, 3.944, 9.065], [-1.275, 3.834, 9.118], [-1.977, 6.386, 9.747], [-0.57, 1.28, 9.75], [-2.552, 1.279, 10.803], [1.275, 2.554, 10.903], [-4.163, 2.874, 11.319], [1.607, 4.788, 11.325], [-0.348, 4.166, 11.352], [-2.208, 3.504, 11.362], [-1.914, 5.769, 12.33], [-0.639, 1.902, 12.332], [-2.879, 2.226, 13.023], [0.956, 3.514, 13.053], [0.319, 5.441, 13.023], [-3.519, 4.152, 13.054], [2.551, 5.108, 13.829], [-1.281, 3.832, 13.815], [-0.953, 6.068, 14.596], [0.324, 2.24, 14.614], [-1.609, 1.597, 14.598], [-2.887, 5.424, 14.616], [-3.195, 3.195, 15.375], [0.638, 4.465, 15.377], [-1.594, 4.782, 16.163], [-0.322, 0.949, 16.153], [-0.965, 2.879, 16.164], [-2.237, 6.714, 16.152], [1.276, 2.552, 16.946], [-0.004, 6.384, 16.931], [-2.227, 3.507, 17.74], [1.593, 4.792, 17.713], [-0.333, 4.15, 17.737], [-4.156, 2.87, 17.714]]}, "structure_relaxed_in_r2scan": {"lattice_angstrom": [[2.555, 5.11, 0.0], [-5.11, 2.555, 0.0], [2.532, -1.282, 30.877]], "species": ["Be", "Be", "Be", "Be", "Be", "Be", "Au", "Au", "Be", "Be", "Be", "Be", "Be", "N", "N", "N", "N", "B", "B", "B", "B", "B", "N", "N", "N", "N", "N", "B", "B", "B", "B", "B", "N", "N", "N", "N", "N", "B", "B", "B", "B", "B", "N", "N", "N", "N", "N", "B", "B", "B", "B", "B", "N", "N", "N", "N", "N", "B", "B", "B", "B", "B", "N", "N", "N", "N", "N", "B", "B", "B", "B", "B", "N", "N", "N", "N", "N", "B", "B", "B", "B", "B", "N", "N", "N", "N", "N", "B", "B", "B", "B", "B", "N", "N", "N", "N", "N", "B", "B", "B", "B", "B", "N", "N", "N", "N", "Be", "Be", "Be", "Be", "Be", "Au", "Au", "Be", "Be", "Be", "Be", "Be", "Be", "Be", "Be", "Be", "Be", "Au", "Au", "Be", "Be", "Be", "Be", "Be", "Be", "Be", "Be", "Be", "Be", "Au", "Au", "Be", "Be", "Be", "Be"], "cartesian_positions_angstrom": [[-3.189, 3.203, -12.371], [0.667, 4.475, -12.354], [-1.58, 4.77, -11.317], [-0.926, 2.913, -11.314], [-0.308, 0.946, -11.243], [-2.223, 6.734, -11.247], [-2.542, 1.294, -10.931], [-3.808, 5.108, -10.854], [1.304, 4.515, -9.75], [-3.855, 3.155, -9.742], [-1.287, 3.834, -9.178], [-1.343, 6.339, -9.088], [-1.208, 1.328, -9.084], [-3.829, 2.621, -8.157], [1.28, 5.044, -8.16], [-1.305, 5.09, -8.1], [-1.25, 2.577, -8.1], [0.002, -0.001, -7.347], [0.036, 5.097, -7.302], [-2.587, 2.574, -7.296], [-2.271, 5.109, -7.062], [-0.288, 2.558, -7.062], [-2.556, 1.28, -6.321], [-2.556, 6.378, -6.334], [0.002, 1.289, -6.334], [-2.572, 3.854, -6.314], [0.003, 3.816, -6.321], [1.279, 3.819, -5.439], [-1.3, 1.266, -5.424], [-3.842, 3.848, -5.423], [-1.256, 6.392, -5.423], [-1.282, 3.836, -5.386], [1.28, 5.098, -4.525], [-3.834, 2.558, -4.522], [-1.288, 2.556, -4.515], [-3.838, 5.117, -4.514], [-1.276, 5.109, -4.505], [0.004, 5.108, -3.612], [-2.559, 2.557, -3.609], [-2.563, 5.11, -3.607], [-0.001, 0.001, -3.616], [-0.004, 2.553, -3.609], [0.0, 6.387, -2.71], [-2.555, 3.832, -2.71], [-2.555, 6.387, -2.71], [0.0, 1.278, -2.71], [0.0, 3.832, -2.71], [1.278, 3.832, -1.807], [-1.278, 1.278, -1.807], [-1.278, 3.832, -1.807], [-1.278, 6.387, -1.807], [-3.832, 3.832, -1.807], [1.278, 5.11, -0.903], [-1.278, 2.555, -0.903], [-1.278, 5.11, -0.903], [-3.832, 2.555, -0.903], [-3.832, 5.11, -0.903], [-2.555, 5.11, 0.0], [0.0, 0.0, 0.0], [0.0, 2.555, 0.0], [0.0, 5.11, 0.0], [-2.555, 2.555, 0.0], [-2.555, 6.387, 0.903], [0.0, 1.278, 0.903], [0.0, 3.832, 0.903], [0.0, 6.387, 0.903], [-2.555, 3.832, 0.903], [-1.278, 3.832, 1.807], [-1.278, 6.387, 1.807], [-3.832, 3.832, 1.807], [1.278, 3.832, 1.807], [-1.278, 1.278, 1.807], [-1.278, 5.11, 2.71], [-3.832, 2.555, 2.71], [-3.832, 5.11, 2.71], [1.278, 5.11, 2.71], [-1.278, 2.555, 2.71], [-0.002, 2.549, 3.61], [0.001, 5.109, 3.608], [-2.556, 2.554, 3.608], [-2.553, 5.117, 3.609], [0.0, -0.002, 3.616], [-2.552, 3.841, 4.508], [-0.0, 6.387, 4.512], [0.004, 3.824, 4.508], [-2.548, 6.389, 4.526], [-0.004, 1.273, 4.522], [-1.274, 3.828, 5.384], [-1.262, 6.396, 5.431], [1.287, 3.807, 5.427], [-3.838, 3.857, 5.423], [-1.29, 1.268, 5.427], [-1.262, 5.12, 6.316], [-1.298, 2.539, 6.318], [1.261, 5.11, 6.335], [1.28, 2.553, 6.329], [-3.82, 2.556, 6.336], [-2.552, 2.842, 7.062], [-0.006, 4.823, 7.06], [-0.017, 2.519, 7.301], [-2.538, 5.144, 7.304], [-5.112, 2.555, 7.344], [-2.535, 3.804, 8.101], [-0.021, 3.86, 8.099], [-0.064, 1.274, 8.16], [-2.492, 6.39, 8.16], [-3.781, 3.76, 9.089], [1.225, 3.906, 9.088], [-1.277, 3.831, 9.174], [-1.96, 6.403, 9.744], [-0.596, 1.262, 9.744], [-2.555, 1.281, 10.844], [1.273, 2.557, 10.931], [-4.174, 2.877, 11.245], [1.616, 4.79, 11.244], [-0.352, 4.165, 11.303], [-2.208, 3.508, 11.303], [-1.924, 5.759, 12.346], [-0.635, 1.909, 12.354], [-2.874, 2.216, 13.027], [0.959, 3.5, 13.052], [0.317, 5.454, 13.027], [-3.519, 4.169, 13.052], [2.554, 5.111, 13.842], [-1.28, 3.837, 13.864], [-0.962, 6.076, 14.615], [0.316, 2.228, 14.657], [-1.596, 1.594, 14.608], [-2.876, 5.442, 14.66], [-3.195, 3.181, 15.428], [0.636, 4.49, 15.429], [-1.58, 4.801, 16.23], [-0.342, 0.959, 16.243], [-0.982, 2.867, 16.237], [-2.222, 6.712, 16.237], [1.276, 2.557, 16.99], [-0.007, 6.39, 17.045], [-2.218, 3.518, 17.846], [1.606, 4.803, 17.818], [-0.344, 4.149, 17.845], [-4.171, 2.87, 17.822]]}}, {"contact_face": "(100)", "contact_strains_percent": [-6.3, -6.3], "area_angstrom2": 32.6, "formula": "Au8B45Be39N48", "electron_barrier_eV": 2.4, "hole_barrier_eV": 3.38, "interface_energy_J_per_m2": 1.69, "rough_electron_barriers_at_the_semiconductors_upper_and_lower_faces_from_the_field_in_its_middle_eV": [1.95, 2.85], "k_mesh": [6, 6, 1], "largest_force_eV_per_angstrom": 0.285, "relaxation_settled": true, "thickest_mixed_layer_angstrom": 0.0, "contact_atoms": 47, "contact_atoms_over_3.6_angstrom_from_the_semiconductors": 25, "structure_from_the_learned_potential": {"lattice_angstrom": [[2.555, 5.11, 0.0], [-5.11, 2.555, 0.0], [0.562, -2.547, 31.019]], "species": ["Be", "Be", "Be", "Be", "Be", "Be", "Au", "Au", "Be", "Be", "Be", "Be", "Be", "N", "N", "N", "N", "B", "B", "B", "B", "B", "N", "N", "N", "N", "N", "B", "B", "B", "B", "B", "N", "N", "N", "N", "N", "B", "B", "B", "B", "B", "N", "N", "N", "N", "N", "B", "B", "B", "B", "B", "N", "N", "N", "N", "N", "B", "B", "B", "B", "B", "N", "N", "N", "N", "N", "B", "B", "B", "B", "B", "N", "N", "N", "N", "N", "B", "B", "B", "B", "B", "N", "N", "N", "N", "N", "B", "B", "B", "B", "B", "N", "N", "N", "N", "N", "B", "B", "B", "B", "B", "N", "N", "N", "N", "Be", "Be", "Be", "Be", "Be", "Au", "Au", "Be", "Be", "Be", "Be", "Be", "Be", "Be", "Be", "Be", "Au", "Au", "Be", "Be", "Be", "Be", "Be", "Be", "Be", "Be", "Be", "Be", "Au", "Au", "Be", "Be", "Be", "Be"], "cartesian_positions_angstrom": [[1.031, 3.063, -12.667], [-2.771, 1.75, -12.225], [-4.302, 3.266, -11.557], [-0.556, 4.77, -11.541], [-2.384, 3.87, -11.446], [1.357, 5.448, -11.438], [-2.416, 6.177, -10.975], [-0.502, 2.523, -10.807], [-3.705, 3.893, -9.264], [-1.162, 6.337, -9.123], [1.363, 3.858, -9.078], [-1.396, 3.598, -8.874], [-1.345, 1.62, -8.767], [-2.895, 2.552, -8.586], [-3.838, 5.078, -8.12], [1.299, 5.21, -8.108], [-1.282, 5.062, -8.103], [-2.572, 5.099, -7.25], [0.001, 2.557, -7.252], [-0.044, 5.106, -7.225], [-2.434, 2.563, -7.166], [2.268, 5.131, -7.034], [-2.546, 6.411, -6.328], [-2.55, 1.294, -6.313], [-2.542, 3.821, -6.315], [0.014, 1.269, -6.311], [0.004, 3.834, -6.308], [-1.28, 6.405, -5.399], [-1.272, 3.845, -5.4], [-3.821, 3.821, -5.4], [1.254, 3.824, -5.388], [-1.29, 1.28, -5.374], [-1.28, 5.121, -4.515], [-3.828, 5.106, -4.516], [-3.831, 2.557, -4.499], [1.27, 5.11, -4.502], [-1.276, 2.555, -4.506], [-0.009, 5.113, -3.602], [-2.554, 2.558, -3.593], [-2.552, 5.111, -3.608], [-0.003, -0.001, -3.596], [0.004, 2.552, -3.6], [0.0, 6.387, -2.71], [-2.555, 3.832, -2.71], [-2.555, 6.387, -2.71], [0.0, 1.278, -2.71], [0.0, 3.832, -2.71], [1.278, 3.832, -1.807], [-1.278, 1.278, -1.807], [-1.278, 3.832, -1.807], [-1.278, 6.387, -1.807], [-3.832, 3.832, -1.807], [1.278, 5.11, -0.903], [-1.278, 2.555, -0.903], [-1.278, 5.11, -0.903], [-3.832, 2.555, -0.903], [-3.832, 5.11, -0.903], [-2.555, 5.11, 0.0], [0.0, 0.0, 0.0], [0.0, 2.555, 0.0], [0.0, 5.11, 0.0], [-2.555, 2.555, 0.0], [-2.555, 6.387, 0.903], [0.0, 1.278, 0.903], [0.0, 3.832, 0.903], [0.0, 6.387, 0.903], [-2.555, 3.832, 0.903], [-1.278, 3.832, 1.807], [-1.278, 6.387, 1.807], [-3.832, 3.832, 1.807], [1.278, 3.832, 1.807], [-1.278, 1.278, 1.807], [-1.278, 5.11, 2.71], [-3.832, 2.555, 2.71], [-3.832, 5.11, 2.71], [1.278, 5.11, 2.71], [-1.278, 2.555, 2.71], [-0.001, 2.548, 3.6], [0.002, 5.106, 3.6], [-2.555, 2.551, 3.596], [-2.553, 5.117, 3.608], [0.001, -0.0, 3.616], [-2.56, 1.276, 4.509], [-0.004, 3.818, 4.513], [-2.566, 3.832, 4.507], [-2.552, 6.388, 4.535], [-0.01, 1.281, 4.524], [-1.287, 3.826, 5.365], [1.282, 3.806, 5.406], [-1.264, 6.394, 5.417], [-1.293, 1.271, 5.404], [-3.847, 3.853, 5.404], [-1.312, 2.545, 6.32], [-1.266, 5.113, 6.324], [1.266, 5.116, 6.327], [-3.822, 2.551, 6.347], [-3.836, 5.103, 6.335], [0.003, 4.818, 7.039], [-2.558, 2.837, 7.072], [-0.034, 2.529, 7.268], [-2.542, 5.136, 7.28], [2.546, 5.104, 7.301], [-0.002, 3.868, 8.114], [-0.1, 1.265, 8.136], [-2.543, 3.771, 8.166], [-2.488, 6.386, 8.16], [-3.851, 3.909, 9.033], [1.236, 3.995, 9.158], [-1.239, 3.906, 9.186], [-1.796, 6.336, 9.598], [-0.734, 1.277, 9.651], [-0.017, 5.829, 10.83], [0.902, 2.456, 10.958], [-1.984, 4.704, 11.368], [-1.358, 2.653, 11.37], [-2.863, 7.042, 11.454], [-3.404, 3.093, 12.406], [0.254, 4.27, 12.609], [-1.261, 5.979, 13.007], [-1.907, 1.416, 13.09], [-3.213, 5.342, 13.106], [0.009, 2.092, 13.142], [-1.61, 3.712, 13.96], [2.257, 4.983, 13.933], [0.001, 5.313, 14.691], [-3.836, 4.037, 14.707], [-3.189, 2.095, 14.669], [0.647, 3.381, 14.716], [-0.953, 1.778, 15.446], [-2.234, 5.62, 15.509], [1.303, 4.666, 16.275], [-2.548, 3.382, 16.259], [-4.467, 2.738, 16.275], [-0.653, 4.019, 16.256], [0.948, 2.456, 17.021], [-0.298, 6.227, 17.013], [-2.508, 6.6, 17.882], [-1.309, 2.732, 17.85], [-0.591, 0.82, 17.889], [-1.94, 4.644, 17.836]]}, "structure_relaxed_in_r2scan": {"lattice_angstrom": [[2.555, 5.11, 0.0], [-5.11, 2.555, 0.0], [0.514, -2.637, 31.046]], "species": ["Be", "Be", "Be", "Be", "Be", "Be", "Au", "Au", "Be", "Be", "Be", "Be", "Be", "N", "N", "N", "N", "B", "B", "B", "B", "B", "N", "N", "N", "N", "N", "B", "B", "B", "B", "B", "N", "N", "N", "N", "N", "B", "B", "B", "B", "B", "N", "N", "N", "N", "N", "B", "B", "B", "B", "B", "N", "N", "N", "N", "N", "B", "B", "B", "B", "B", "N", "N", "N", "N", "N", "B", "B", "B", "B", "B", "N", "N", "N", "N", "N", "B", "B", "B", "B", "B", "N", "N", "N", "N", "N", "B", "B", "B", "B", "B", "N", "N", "N", "N", "N", "B", "B", "B", "B", "B", "N", "N", "N", "N", "Be", "Be", "Be", "Be", "Be", "Au", "Au", "Be", "Be", "Be", "Be", "Be", "Be", "Be", "Be", "Be", "Au", "Au", "Be", "Be", "Be", "Be", "Be", "Be", "Be", "Be", "Be", "Be", "Au", "Au", "Be", "Be", "Be", "Be"], "cartesian_positions_angstrom": [[0.993, 3.024, -12.64], [-2.79, 1.711, -11.93], [-4.344, 3.231, -11.572], [-0.591, 4.701, -11.507], [-2.452, 3.853, -11.497], [1.319, 5.345, -11.444], [-2.426, 6.129, -11.02], [-0.579, 2.456, -10.836], [-3.751, 3.897, -9.277], [-1.2, 6.332, -9.155], [1.374, 3.839, -9.11], [-1.408, 3.6, -8.905], [-1.357, 1.614, -8.783], [-2.941, 2.557, -8.599], [-3.857, 5.073, -8.126], [1.302, 5.2, -8.132], [-1.271, 5.06, -8.119], [-2.572, 5.09, -7.284], [-0.011, 2.552, -7.259], [-0.035, 5.099, -7.242], [-2.427, 2.562, -7.206], [2.277, 5.13, -7.068], [-2.557, 6.409, -6.343], [-2.551, 1.293, -6.324], [-2.542, 3.819, -6.326], [0.003, 1.267, -6.314], [-0.001, 3.827, -6.312], [-1.278, 6.408, -5.439], [-1.272, 3.841, -5.427], [-3.823, 3.818, -5.432], [1.252, 3.823, -5.417], [-1.297, 1.276, -5.398], [-1.282, 5.123, -4.524], [-3.831, 5.106, -4.523], [-3.828, 2.554, -4.514], [1.269, 5.106, -4.503], [-1.275, 2.554, -4.515], [-0.01, 5.112, -3.615], [-2.551, 2.556, -3.614], [-2.556, 5.11, -3.622], [0.001, -0.001, -3.615], [-0.001, 2.553, -3.617], [0.0, 6.387, -2.71], [-2.555, 3.832, -2.71], [-2.555, 6.387, -2.71], [0.0, 1.278, -2.71], [0.0, 3.832, -2.71], [1.278, 3.832, -1.807], [-1.278, 1.278, -1.807], [-1.278, 3.832, -1.807], [-1.278, 6.387, -1.807], [-3.832, 3.832, -1.807], [1.278, 5.11, -0.903], [-1.278, 2.555, -0.903], [-1.278, 5.11, -0.903], [-3.832, 2.555, -0.903], [-3.832, 5.11, -0.903], [-2.555, 5.11, 0.0], [0.0, 0.0, 0.0], [0.0, 2.555, 0.0], [0.0, 5.11, 0.0], [-2.555, 2.555, 0.0], [-2.555, 6.387, 0.903], [0.0, 1.278, 0.903], [0.0, 3.832, 0.903], [0.0, 6.387, 0.903], [-2.555, 3.832, 0.903], [-1.278, 3.832, 1.807], [-1.278, 6.387, 1.807], [-3.832, 3.832, 1.807], [1.278, 3.832, 1.807], [-1.278, 1.278, 1.807], [-1.278, 5.11, 2.71], [-3.832, 2.555, 2.71], [-3.832, 5.11, 2.71], [1.278, 5.11, 2.71], [-1.278, 2.555, 2.71], [-0.0, 2.548, 3.61], [0.001, 5.108, 3.602], [-2.556, 2.549, 3.605], [-2.552, 5.116, 3.608], [0.001, -0.001, 3.618], [-2.559, 1.272, 4.503], [-0.001, 3.828, 4.506], [-2.56, 3.837, 4.5], [-2.549, 6.389, 4.521], [-0.006, 1.276, 4.522], [-1.283, 3.834, 5.38], [1.289, 3.799, 5.416], [-1.262, 6.396, 5.423], [-1.297, 1.265, 5.415], [-3.84, 3.852, 5.42], [-1.305, 2.542, 6.309], [-1.267, 5.127, 6.321], [1.267, 5.107, 6.315], [-3.826, 2.555, 6.337], [-3.829, 5.1, 6.324], [0.003, 4.816, 7.033], [-2.556, 2.841, 7.069], [-0.028, 2.511, 7.28], [-2.541, 5.148, 7.3], [2.548, 5.099, 7.322], [-0.016, 3.841, 8.062], [-0.097, 1.257, 8.136], [-2.538, 3.796, 8.134], [-2.506, 6.396, 8.166], [-3.842, 3.888, 9.048], [1.2, 3.955, 9.107], [-1.214, 3.924, 9.191], [-1.885, 6.352, 9.689], [-0.689, 1.189, 9.692], [-0.05, 5.641, 10.802], [0.873, 2.552, 10.946], [-2.072, 4.54, 11.336], [-1.39, 2.51, 11.356], [-3.032, 7.123, 11.522], [-3.494, 2.766, 11.114], [0.143, 4.135, 12.633], [-1.341, 5.882, 12.959], [-1.962, 1.256, 13.044], [-3.275, 5.222, 13.1], [-0.043, 1.934, 13.064], [-1.695, 3.563, 13.95], [2.189, 4.849, 13.994], [-0.083, 5.177, 14.652], [-3.908, 3.902, 14.672], [-3.26, 1.961, 14.637], [0.569, 3.241, 14.684], [-1.031, 1.638, 15.44], [-2.319, 5.473, 15.474], [1.217, 4.536, 16.31], [-2.624, 3.252, 16.254], [-4.553, 2.608, 16.284], [-0.737, 3.886, 16.261], [0.87, 2.318, 16.966], [-0.387, 6.11, 16.955], [-2.606, 6.465, 17.92], [-1.377, 2.606, 17.874], [-0.681, 0.688, 17.905], [-2.015, 4.514, 17.844]]}}], "notes_on_the_results": {"notes": ["in cells 1 and 2 the two interfaces together hold much more N than the semiconductor's formula gives, as the search could add and remove atoms; a real contact with less N to draw on could have another barrier", "the search could add or remove atoms at the chemical potentials given, as if from a reservoir, and the interface energy includes what that gained; had the two crystals been their only source, with pure elements left over, the same cells would give 2.70 J/m², or less if those elements reacted in turn"]}, "run_times": ["structure search with the learned potential PET-MAD, 2 runs (140 to 141 atoms): 641 to 1,053 s each on 16 vCPUs (AMD EPYC, Intel Xeon).", "r²SCAN relaxation in our DFT code, 2 runs (140 to 141 atoms): 144 to 172 s each on 16 vCPUs (Intel Xeon).", "r²SCAN single point in our DFT code (141 atoms): 441 s on 16 vCPUs (Intel Xeon).", "r²SCAN single point in our DFT code (140 atoms): 156 s on 16 vCPUs (Intel Xeon)."]}